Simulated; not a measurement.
{"formula": "RbTlBr4", "space_group": "Pnna", "property": "electric field gradients and quadrupole couplings", "method": {"name": "r²SCAN+rVV10", "program": "dft", "known_error": "In our tests on 74 crystals, 83 quadrupole couplings of various elements lay typically 10% from the measured ones, and within 25% four times in five, though small ones can be far off."}, "notes": ["The gradients are for atoms at rest. Vzz is the tensor's principal value of largest size. A coupling is the size of eQVzz/h, for the isotope's tabulated quadrupole moment Q (Stone, IAEA, INDC(NDS)-0833, 2021). A site's number counts its element's sites in the structure's order.", "Spin–orbit coupling is left out, which can move the gradients at and beside Tl. In our tests it moved some heavy elements' by next to nothing, and Bi's in Bi₂Se₃ by over half.", "We haven't compared a gradient at Tl with measurement, so the known error doesn't cover it.", "The remaining notes are on the crystal's structure and ground state.", "The gap of a halide in r²SCAN+rVV10 is typically 25 to 35% too narrow, by our tests.", "With spin–orbit coupling a gap in r²SCAN+rVV10 is usually too narrow, so it needn't be nearer the real one than the gap without."], "caution": "Some of these results are doubtful; see the notes after them.", "structure": {"cell": {"a": 8.181, "b": 10.273, "c": 10.554}, "sites": [["Rb", "4d", 0.1786, 0.25, 0.25], ["Tl", "4c", 0.25, 0, 0.6802], ["Br", "8e", -0.0034, 0.5512, 0.3274], ["Br", "8e", 0.1425, 0.6912, 0.957]], "relaxed_in": "r²SCAN+rVV10", "starting_structure": "a guess, made by putting other elements into another crystal's structure, and relaxing or resizing it with learned potentials"}, "values": {"sites": {"Rb": {"Vzz_1e21_V_per_m2": -1.05, "asymmetry": 0.58, "isotope": "87Rb", "quadrupole_coupling_size_MHz": 3.4, "highest_NQR_line_MHz": 1.79}, "Tl": {"Vzz_1e21_V_per_m2": -7.29, "asymmetry": 0.99}, "Br1": {"Vzz_1e21_V_per_m2": 43.4, "asymmetry": 0.05, "Vzz_axis": "towards a neighbouring Tl", "isotope": "79Br", "quadrupole_coupling_size_MHz": 324, "highest_NQR_line_MHz": 162}, "Br2": {"Vzz_1e21_V_per_m2": 43.4, "asymmetry": 0.1, "Vzz_axis": "towards a neighbouring Tl", "isotope": "79Br", "quadrupole_coupling_size_MHz": 324, "highest_NQR_line_MHz": 162}}}, "ground_state": {"method": "r²SCAN+rVV10", "program": "dft", "energy_above_hull_meV_per_atom": 1, "magnetic_order": "none"}, "notes_on_the_results": {"notes": ["By Löwdin's projections, Br1's p orbital along the axis of Vzz holds 1.55 electrons, and the two across it 1.93 each on average; Br2's p orbital along the axis of Vzz holds 1.54 electrons, and the two across it 1.93 each on average. These counts move charge from anions to cations, so they compare only between sites with like neighbours, and to about 0.03 electron. In our tests such counts followed large changes of a gradient, but not always those of about 10%.", "Where the asymmetry is near 1, Vzz's sign and axis say little."]}, "run_times": {"this_property": ["r²SCAN+rVV10 single point with electric field gradients (24 atoms, 54 k-points): 8 s on 16 vCPUs (AMD EPYC).", "r²SCAN+rVV10 single point (24 atoms, 54 k-points): 24 s on 16 vCPUs (Intel Xeon).", "Together these used 8.5 vCPU-minutes."]}}